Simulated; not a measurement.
{"formula": "Cu2Cr3SnS8", "space_group": "R-3m", "property": "electric field gradients and quadrupole couplings", "method": {"name": "r²SCAN", "program": "dft", "known_error": "In our tests on 74 crystals, none a known magnet or with a U, 83 quadrupole couplings lay typically 10% from the measured ones, but small ones can be far off, and in four salts with nearly degenerate d orbitals Fe's Mössbauer splittings were mostly 1.6 to 3 times too large."}, "notes": ["The gradients are for atoms at rest. Vzz is the tensor's principal value of largest size. A coupling is the size of eQVzz/h, for the isotope's tabulated quadrupole moment Q (Stone, IAEA, INDC(NDS)-0833, 2021). A site's number counts its element's sites in the structure's order.", "Spin–orbit coupling is left out, which can move the gradients at and beside Sn. In our tests it moved some heavy elements' by next to nothing, and Bi's in Bi₂Se₃ by over half.", "The gradients are those of the magnetic state, whose order, uneven filling of the orbitals or slight distortion can give a site a gradient or an asymmetry that the structure's symmetry forbids. Where it makes a site's atoms differ, the largest is given. An NQR line leaves out the hyperfine field of that order, which would split it.", "The remaining notes are on the crystal's structure and ground state.", "Without a U, r²SCAN can turn an insulating sulfide or selenide with moments into a metal, as r²SCAN did GaV₄S₈ in our tests, though most such metals had no gap in HSE06 either.", "r²SCAN can give a metal moments that are too large, or that the real one lacks, and can choose the wrong order."], "caution": "Some of these results are doubtful; see the notes after them.", "values": {"sites": {"Cu": {"Vzz_1e21_V_per_m2": -1.25, "asymmetry": 0.0, "Vzz_axis": "along c (towards a neighbouring S)", "isotope": "63Cu", "quadrupole_coupling_size_MHz": 6.65, "highest_NQR_line_MHz": 3.32}, "Cr": {"Vzz_1e21_V_per_m2": -0.53, "asymmetry": 0.08, "isotope": "53Cr", "quadrupole_coupling_size_MHz": 1.92, "highest_NQR_line_MHz": 0.963}, "Sn": {"Vzz_1e21_V_per_m2": -0.76, "asymmetry": 0.0}, "S1": {"Vzz_1e21_V_per_m2": 1.42, "asymmetry": 0.0, "isotope": "33S", "quadrupole_coupling_size_MHz": 2.38, "highest_NQR_line_MHz": 1.19}, "S2": {"Vzz_1e21_V_per_m2": 2.78, "asymmetry": 0.83, "isotope": "33S", "quadrupole_coupling_size_MHz": 4.67, "highest_NQR_line_MHz": 2.59}}}, "structure": {"cell": {"a": 7.039, "c": 17.609}, "sites": [["Cu", "6c", 0, 0, 0.3709], ["Cr", "9d", 0.5, 0, 0.5], ["Sn", "3a", 0, 0, 0], ["S", "6c", 0, 0, 0.2415], ["S", "18h", 0.162, 0.838, 0.0904]], "relaxed_in": "r²SCAN", "starting_structure": "a guess, made by putting other elements into another crystal's structure, and relaxing or resizing it with learned potentials"}, "ground_state": {"method": "r²SCAN", "program": "dft", "energy_above_hull_meV_per_atom": 6, "magnetic_order": "antiferromagnetic"}, "notes_on_the_results": {"notes": ["At Cu, a coarser mesh of k-points changes the gradient by 6%.", "By Löwdin's projections, Cu's d orbitals hold 9.69 electrons, and dxy + dx²−y² − (dxz + dyz)/2 − dz² is +0.01, with z along the axis of Vzz. These counts move charge from anions to cations, so they compare only between sites with like neighbours, and to about 0.03 electron. A positive imbalance makes Vzz more positive, but uneven p orbitals, which aren't counted, often outweigh it.", "At Cr, Sn, S1 and S2, a coarser mesh of k-points may change the gradient by up to a quarter, or by 0.04 × 10²¹ V/m² where it is small.", "Where the asymmetry is near 1, Vzz's sign and axis say little.", "The remaining notes are on the crystal's structure and ground state.", "The ground state's Fermi level lies about 0.3 eV below a gap of about 0.7 eV, with 2 holes between them for every 28 atoms."]}, "run_times": {"this_property": ["r²SCAN single point with electric field gradients, 2 runs (28 atoms, spin-polarised): 50 s (242 k-points) and 51 s (108 k-points) on 16 vCPUs (AMD EPYC).", "r²SCAN single point (28 atoms, 196 k-points, spin-polarised): 87 s on 16 vCPUs (AMD EPYC).", "Together these used 50 vCPU-minutes."]}}